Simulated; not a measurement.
{"formula": "SrCuO2I", "space_group": "Cmcm", "property": "spin–orbit splittings at the band edges", "method": {"name": "r²SCAN with spin–orbit coupling", "program": "dft", "known_error": "In our tests on 11 semiconductors with no atom heavier than tellurium, r²SCAN's split-off energies were typically 5% under the measured ones (in Carrier and Wei, arXiv:cond-mat/0403409), while its gaps are usually too narrow, and its spin splittings have had only one test against measurement (Sakano et al., arXiv:1205.3005)."}, "notes": ["The bands, and so the gap, were made self-consistent with spin–orbit coupling, with no atom moved.", "The crystal has an inversion, which with time reversal keeps every level twofold, so no band's spins are split.", "Coordinates of k are in the reciprocal axes of the conventional cell.", "The remaining notes are on the crystal's structure and ground state.", "The ground state's two gaps alone don't show whether spin–orbit coupling has inverted the bands."], "caution": "The crystal's structure or ground state is in some doubt; see the notes after the results.", "structure": {"cell": {"a": 5.699, "b": 13.849, "c": 5.382}, "sites": [["Sr", "4c", 0, 0.1082, 0.25], ["Cu", "4c", 0, 0.4935, 0.25], ["O", "8e", 0.2831, 0, 0], ["I", "4c", 0, 0.747, 0.25]], "relaxed_in": "r²SCAN", "starting_structure": "a guess, made by putting other elements into another crystal's structure, and relaxing or resizing it with learned potentials"}, "values": {"r²SCAN_gap_without_the_coupling_eV": 0.12, "r²SCAN_gap_with_the_coupling_eV": 0.08, "valence_top_at": "Γ", "conduction_bottom_at": "near k = (0.47, 0.08, 0.42)", "valence_spin_splitting_meV": 0, "valence_spin_splitting_coefficient_α_eV_Å": 0, "conduction_spin_splitting_meV": 0, "conduction_spin_splitting_coefficient_α_eV_Å": 0}, "ground_state": {"method": "r²SCAN", "program": "dft", "energy_above_hull_meV_per_atom": 1, "magnetic_order": "none"}, "notes_on_the_results": {"notes": ["Without the coupling, neither edge is a threefold level that lies clear of the other bands, so no split-off energy is given.", "The remaining notes are on the crystal's structure and ground state.", "In r²SCAN, a gap as narrow as this crystal's is often half the real one, or less."]}, "run_times": {"this_property": ["r²SCAN+SOC single point with band energies (10 atoms, 80 k-points, with a search for the band edges over many further k-points): 35 s on 16 vCPUs (Intel Xeon)."]}}